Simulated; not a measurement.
{"formula": "Rb2NiPt2Se4", "space_group": "Fmmm", "property": "refractive index and optical absorption", "method": {"name": "r²SCAN+rVV10 by independent particles, moved to HSE06's gap, without excitons, local fields, phonons or spin–orbit coupling", "program": "dft"}, "notes": ["The onsets share the error of HSE06's gap. In our tests on eight compounds of Cr, Fe, Co or Ni without moments, HSE06's gap was always wider than the measured one, by 0.5 to 2.3 eV, about as much as it lay above plain r²SCAN's.", "Coordinates of k are in the reciprocal axes of the conventional cell."], "caution": "Some of these results are doubtful; see the notes after them.", "structure": {"cell": {"a": 6.64, "b": 10.534, "c": 13.415}, "sites": [["Rb", "8i", 0, 0, 0.3532], ["Ni", "4a", 0, 0, 0], ["Pt", "8e", 0.25, 0.25, 0], ["Se", "16m", 0, 0.1634, 0.1175]], "relaxed_in": "r²SCAN+rVV10", "starting_structure": "a calculated one from the Open Quantum Materials Database"}, "values": {"refractive_index_at_long_wavelengths": 2.61, "electronic_permittivity": 6.82, "refractive_index_at_589_nm": 2.88, "refractive_index_at_589_nm_by_polarisation": {"along a": 2.93, "along b": 2.92, "along c": 2.8}, "birefringence_at_long_wavelengths": 0.076, "birefringence_at_589_nm": 0.129, "abbe_number": null, "onset_of_direct_absorption_at_1_per_μm_eV": 1.73, "onset_above_band_gap_eV": 0.18, "onset_of_direct_absorption_at_10_per_μm_eV": 2.81, "direct_absorption_at_589_nm_per_μm": 4.0, "efficiency_of_an_ideal_solar_cell_0.5_μm_thick_by_direct_absorption_percent": 24.3}, "ground_state": {"method": "r²SCAN+rVV10", "program": "dft", "energy_above_hull_meV_per_atom": 13, "magnetic_order": "none"}, "notes_on_the_results": {"notes": ["The shift to HSE06's gap, of 0.98 eV, is probably set by d or f levels. It would then be false for the other transitions, and this spectrum far from the real one.", "Every transition is moved up by 0.98 eV, which makes the least direct gap 1.72 eV, as in HSE06. The band gap in HSE06 is 1.55 eV, and without phonons nothing is absorbed between the two.", "The transition across r²SCAN+rVV10's least direct gap, at the zone-boundary point k = (0, 1, 1), is weak: its Kane energy 2|p|²/m is 0.46 eV, as a mean over polarisations (0.00 along a, 0.00 along b and 1.4 along c). The first transition at that point whose mean Kane energy is 1 eV or more lies 1.30 eV higher.", "Some polarisation reaches 1 per μm at 1.72 eV, and at 2.56 eV all of them do, a spread of 0.83 eV. By axis, it is first reached at 2.56 eV along a, 2.02 eV along b and 1.72 eV along c.", "Up to 9 eV, the mean ε₂, smoothed by 0.1 eV, has peaks of 7.8 at 4.2 eV, 6.5 at 6.2 eV and 5.2 at 7.7 eV.", "Light of 589 nm lies above the direct gap, so the index there is the real part of a complex one, which we haven't tested and which can change fast with the wavelength. The mean index rises by 0.1477 from 656 to 486 nm, for an Abbe number of 12.7, which doesn't count, since the crystal absorbs at or near those wavelengths.", "Sunlight (AM1.5G) offers 27.2 mA/cm² above the band gap of 1.55 eV, of which a film 500 nm thick on a mirror, with no reflection at its front, absorbs 21.2 by direct transitions. With only the radiative loss of a perfect absorber with that gap, a film's efficiency would be 24.3%. That is as uncertain as the absorption near the edge.", "The shift exceeds the gap that it corrects, so the strength of the absorption near the edge is uncertain. If p, d or f levels of Pt form a band edge, spin–orbit coupling mixes them, which can brighten a weak or forbidden transition, though not one that parity forbids, and can shrink the spread between polarisations.", "Spin–orbit coupling, which is left out, narrows the least direct gap by 0.05 eV, and may move the onsets by as much.", "The remaining notes are on the crystal's structure and ground state.", "At its size, the gap in r²SCAN+rVV10 is typically 20 to 40% too narrow, by our tests, and can be under half the real one."], "on_the_method": {"known_error": "In our test on pyrite, in which so large a shift was set by d levels, this method put the edge of absorption over 1 eV too high."}}, "run_times": {"this_property": ["HSE06 single point with band energies (9 atoms, 75 k-points, bands at 6 k-points): 49 s on 16 vCPUs (Intel Xeon).", "r²SCAN+rVV10 single point with independent-particle optics (9 atoms, 189 k-points, 126 bands, k·p interpolation between the k-points): 1.9 min on 4 vCPUs (Intel Xeon).", "r²SCAN+rVV10 single point with independent-particle optics (9 atoms, 189 k-points, 1 k-point for the optics, 30 empty bands): 56 s on 4 vCPUs (Intel Xeon).", "Together these used 25 vCPU-minutes."]}}